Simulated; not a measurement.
{"formula": "Zr9V4S", "space_group": "Cmcm", "property": "a calculation that gave no result", "of": {"calculation": "the Raman spectrum"}, "method": {"name": "the Raman spectrum, for the crystal as relaxed in r²SCAN", "program": "dft"}, "notes": ["The remaining notes are on the crystal's structure and ground state.", "r²SCAN can give a metal moments that are too large, or that the real one lacks, and can choose the wrong order."], "caution": "The crystal's structure or ground state is in some doubt; see the notes after the results.", "structure": {"cell": {"a": 8.376, "b": 15.443, "c": 8.609}, "sites": [["Zr", "4c", 0, 0.4458, 0.25], ["Zr", "8f", 0, 0.194, 0.5391], ["Zr", "8g", 0.1947, 0.2681, 0.25], ["Zr", "16h", 0.1984, 0.4045, 0.5568], ["V", "4a", 0, 0, 0], ["V", "4c", 0, 0.1008, 0.25], ["V", "8g", 0.1631, 0.9488, 0.25], ["S", "4c", 0, 0.6842, 0.25]], "relaxed_in": "r²SCAN", "starting_structure": "a calculated one from the Materials Project"}, "ground_state": {"method": "r²SCAN", "program": "dft", "energy_above_hull_meV_per_atom": 44, "magnetic_order": "antiferromagnetic", "kind_of_order_is_decided_in_this_method": false}, "notes_on_the_results": {"notes": ["It was stopped before it finished.", "The remaining notes are on the crystal's structure and ground state.", "The crystal's relaxation began in space group P6_3/mmc with 28 atoms in the primitive cell, and didn't keep that symmetry.", "The magnetic order is undecided, since the lowest states are too close to rank with confidence."]}, "run_times": {"this_calculation": ["r²SCAN finite-difference Γ-point phonons with their ground state, unfinished (56 atoms, 90 k-points, spin-polarised): 20 h on 32 vCPUs (Intel Xeon)."]}}